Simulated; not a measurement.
{"formula": "CaLaCoFeO6", "space_group": "Pc", "property": "magnetic ground state among collinear orders", "method": {"name": "r²SCAN+U (U = 2.3 eV on Co and 2.5 eV on Fe)", "program": "dft", "known_error": "On oxides and halides with a U in our tests, it told rightly whether a magnet has a net moment or is an antiferromagnet in 158 of 184, missed measured ordered moments by 0.3 μB on average, and gave an order to 10 of 11 that really have none. Its competing phases and elements may have used one too. Put on one zero, their energies agreed within 0.13 meV per atom in nine of ten, but about one magnetic run in fifty ended in another state."}, "notes": ["The moments are spins alone, and a site's is that within a sphere whose radius is about 0.4 of its atom's shortest bond.", "A label such as O1 counts that element's sites, in the structure's order.", "In our tests on oxides, the gap in r²SCAN with a U missed measured ones by 0.5 eV on average, and was about as often too wide as too narrow."], "caution": "Some of these results are doubtful; see the notes after them.", "structure": {"cell": {"a": 5.405, "b": 5.401, "c": 9.337, "beta": 125.3}, "sites": [["Ca", "2a", 0, 0.2177, 0], ["La", "2a", 0.4889, 0.2695, 0.4996], ["Co", "2a", 0.2425, 0.2502, 0.7498], ["Fe", "2a", 0.7419, 0.2511, 0.249], ["O", "2a", 0.052, 0.0218, 0.2802], ["O", "2a", 0.4198, 0.4724, 0.2135], ["O", "2a", 0.482, 0.028, 0.7188], ["O", "2a", 0.5573, 0.2579, -0.0048], ["O", "2a", 0.9389, 0.2381, 0.5037], ["O", "2a", 1.0023, 0.4648, 0.7863]], "relaxed_in": "r²SCAN+U (U = 2.3 eV on Co and 2.5 eV on Fe)", "starting_structure": "a calculated one from the Materials Project"}, "values": {"magnetic_order": "ferromagnetic", "kind_of_order_is_decided_in_this_method": true, "net_moment_μB_per_formula_unit": 6.0, "magnetisation_T": 0.63, "site_moments_μB": {"Co": 1.52, "Fe": 3.78, "O1": 0.04, "O2": 0.04, "O3": 0.04, "O4": 0.04, "O5": 0.04, "O6": 0.04}, "list_of_orders": [{"order": "parallel spins", "energy_meV_per_magnetic_atom": 0}, {"order": "spins opposed in 1/3 of the Co–Fe pairs at 3.82 Å and half of the Fe–Fe pairs at 5.40 Å", "energy_meV_per_magnetic_atom": 45}, {"order": "spins opposed in 1/3 of the Co–Fe pairs at 3.82 Å and 2/3 of the Fe–Fe pairs at 5.40 Å", "energy_meV_per_magnetic_atom": 66}]}, "ground_state": {"method": "r²SCAN+U", "program": "dft", "energy_above_hull_meV_per_atom": 19}, "notes_on_the_results": {"notes": ["By their coarse meshes of k-points, the list's energies can be several meV off.", "The pairs that O bridges at over 140° are Co–O–Fe at 3.82 Å (158 to 162°).", "This is the lowest state found from 24 collinear starts. The list's distances and energies, per Co or Fe atom, are from rougher runs with fewer k-points, on the structure relaxed from parallel spins. With the two compared states relaxed and with the full k-points, the best other state of short period lies 54 meV per Co or Fe atom higher. An order that turns over less often, as with two layers up and two down, lies closer to parallel spins, at +40 meV per Co or Fe atom with the full k-points, but isn't counted as the best other state. At least one more order whose period is longer than the shortest in its direction lies closer too, and isn't counted either. The list leaves out further states, from +67 up.", "The electrons with a U may settle in several states, and this is the lowest that a search found in this cell. A run that starts from free atoms' orbitals, with high parallel spins, ends instead in another insulating state. That lies 2 meV per atom above the lowest state that a search of the orbitals finds, with both on a starting guess that a learned potential had relaxed and DFT hadn't."]}}